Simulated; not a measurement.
{"formula": "Hf2AgAu3", "space_group": "P4mm", "property": "plasma frequency and Fermi velocity", "method": {"name": "r²SCAN", "program": "The DFT code and BoltzTraP2 26.3.1", "known_error": "In our tests on 28 metals, its plasma frequencies missed the measured ones by 13% in the median and were mostly too high, most of all in the magnets Fe and FeSn, at 1.7 and 2.6 times the measured."}, "notes": ["BoltzTraP2 interpolated the bands from 255 irreducible k-points. The sums over the Fermi surface are at 300 K, without spin–orbit coupling. The plasma frequency is Drude's, unscreened. All electrons are taken to have one mean free path λ, which isn't calculated. Correlations that make electrons heavier are left out.", "These are the figures of the magnetic order that is given, and can change much with that order."], "caution": "The crystal's structure or ground state is in some doubt; see the notes after the results.", "values": {"plasma_frequency_eV": 2.67, "rms_fermi_velocity_1e5_m_per_s": 4.34, "resistivity_times_mean_free_path_1e-16_ohm_m2": 32.3, "lowest_plasma_frequency_eV": 1.86, "highest_plasma_frequency_eV": 2.99, "resistivity_times_mean_free_path_along_best_axis_1e-16_ohm_m2": 26.4, "resistivity_times_mean_free_path_along_worst_axis_1e-16_ohm_m2": 58.9}, "structure": {"cell": {"a": 3.545, "c": 8.769}, "sites": [["Hf", "1a", 0, 0, 0], ["Hf", "1b", 0.5, 0.5, 0.4937], ["Ag", "1a", 0, 0, 0.6693], ["Au", "1a", 0, 0, 0.3336], ["Au", "1b", 0.5, 0.5, 0.1642], ["Au", "1b", 0.5, 0.5, 0.8272]], "relaxed_in": "r²SCAN", "starting_structure": "a calculated one from the Open Quantum Materials Database"}, "ground_state": {"method": "r²SCAN", "program": "dft", "energy_above_hull_meV_per_atom": 42, "magnetic_order": "antiferromagnetic", "kind_of_order_is_decided_in_this_method": false}, "notes_on_the_results": {"notes": ["The plasma frequency is 2.99 eV in the ab plane and 1.86 along c, with a root mean square of 2.67. On their own k-mesh, these sums have 0.27 states per eV and atom at the Fermi level.", "The resistivity times λ is 26.4 × 10⁻¹⁶ Ω m² in the ab plane and 58.9 along c, with a harmonic mean of 32.3.", "The remaining notes are on the crystal's structure and ground state.", "The magnetic order is undecided, since the lowest states are too close to rank with confidence. DFT often gives a metal weak moments that the real one lacks, so this one's may not be real."]}, "run_times": {"this_property": ["r²SCAN single point with band energies, 5 runs (12 atoms, 392 k-points, spin-polarised): from 39 s (bands at 45 k-points) to 2.1 min (bands at 320 k-points) on 16 vCPUs (AMD EPYC), summing to 6.7 min.", "BoltzTraP2, band interpolation and Boltzmann transport, 3 runs (12 atoms, 16 bands): from 5 s (45 irreducible k-points) to 6 s (255 irreducible k-points) on 4 vCPUs (Intel Xeon), summing to 16 s.", "Together these used 1.8 vCPU-hours."]}}